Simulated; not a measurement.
{"formula": "IrF3", "space_group": "Fd-3m", "property": "lattice thermal conductivity", "of": {"temperature_K": 600}, "method": {"name": "the phonons' Boltzmann equation with three-phonon, four-phonon and isotope scattering, and wave-like tunnelling between branches, on forces from r²SCAN", "program": "The DFT code, phono3py 4.13 and FourPhonon 1.3, with our own scripts for the force constants", "known_error": "In our tests near 300 K, some in PBEsol, crystals that were too anharmonic for this method or had imaginary modes came out at 0.3 to 4 times the measured value."}, "notes": ["Wavevectors q are in the reciprocal axes of the conventional cell.", "The values leave out spin–orbit coupling.", "The remaining notes are on the crystal's structure and ground state.", "In our tests on compounds of Rh, Ir, Pd, Pt or Au with oxygen or a halogen, the gap in r²SCAN was typically 30 to 50% narrower than HSE06's, which may itself be too wide.", "With spin–orbit coupling a gap in r²SCAN is usually too narrow, so it needn't be nearer the real one than the gap without."], "caution": "Some of these results are doubtful; see the notes after them.", "structure": {"origin_choice": 2, "cell": {"a": 10.303}, "sites": [["Ir", "16c", 0, 0, 0], ["F", "48f", 0.3316, 0.125, 0.125]], "relaxed_in": "r²SCAN", "starting_structure": "a calculated one from the Open Quantum Materials Database"}, "values": {"conductivity_W_per_m_K": null}, "ground_state": {"method": "r²SCAN", "program": "dft", "energy_above_hull_meV_per_atom": 26, "magnetic_order": "none"}, "notes_on_the_results": {"notes": ["The conductivity isn't settled, since at 600 K the calculated widths of its phonons are on average 8.7% of their frequencies, and we trust this perturbation theory only up to 8%. Without four-phonon scattering, whose calculated rates are unsure once they are so high, the mean width would be 4.2%. The fitted force constants give no imaginary phonon.", "The solution itself came to 1.59 W/(m K), as a mean over directions. That and the figures below may be far off, and count as no values. In our tests, crystals that were too anharmonic mostly came out at 0.4 to 0.9 times their measured conductivities, but CuI at 4 times. The force constants were fitted to the forces in 40 randomly displaced supercells, with Born charges found by perturbation theory with r²SCAN.", "The heat capacity is 2.27 MJ/(m³ K). In displacements as large as classical thermal motion's, the cubic forces are 23% of the harmonic ones. The strongest bonds set that figure, which says little of a loosely held atom. Over all the modes, most of which carry little heat, the phonons' widths are on average 8.7% of their frequencies, and would be 4.2% without four-phonon scattering. Four-phonon collisions make 33% of the scattering of those that carry the heat.", "Half of the heat is carried by phonons below 43 cm⁻¹, and nine tenths below 214, in a spectrum that reaches 604 and whose widest gap runs from 254 to 324. Half is carried by free paths of over 8.4 nm, in modes that hold 1.2% of the heat capacity. Half is carried by phonons that are faster than 2.0 km/s, and half by those that live longer than 4.6 ps. These medians follow whichever modes still carry the heat, so more scattering can raise them.", "By frequency, in steps of 50 cm⁻¹ from zero, the shares of the heat are 57, 16, 10, 6, 4, 0, 1 and 3%, with 4% above 400. By branch, counted from the lowest at each wavevector, the first 6 carry 23, 18, 20, 1, 6 and 3%, and the other 42 together 30%.", "These are the 8 modes with the largest shares of the heat on this mesh of 343 wavevectors, each with its number of equivalent wavevectors, its frequency, speed and lifetime, and their joint share: branch 3 at q = (1/7, 1/7, 1/7), ×8, 28 cm⁻¹, 3.4 km/s, 12 ps, 8.0%; branch 1 at q = (1/7, 1/7, 1/7), ×8, 16 cm⁻¹, 2.0 km/s, 23 ps, 5.9%; branch 2 at q = (1/7, 1/7, 1/7), ×8, 16 cm⁻¹, 2.0 km/s, 23 ps, 5.9%; branch 3 at q = (2/7, 0, 0), ×6, 31 cm⁻¹, 3.3 km/s, 11 ps, 5.1%; branch 1 at q = (3/7, 3/7, 1/7), ×24, 40 cm⁻¹, 2.0 km/s, 7.9 ps, 3.7%; branch 3 at q = (2/7, 2/7, 0), ×12, 45 cm⁻¹, 3.1 km/s, 5.3 ps, 3.6%; branch 1 at q = (3/7, 1/7, 1/7), ×24, 30 cm⁻¹, 1.9 km/s, 7.6 ps, 3.5%; branch 1 at q = (2/7, 2/7, 0), ×12, 25 cm⁻¹, 2.0 km/s, 11 ps, 3.1%. The modes nearest Γ also stand for the longer waves that the mesh misses, so their shares, and those of the lowest frequencies, depend on the mesh. The four-phonon rates are sampled at random, so the lifetime and share of a mode that is scattered mostly that way can be far off.", "It would be 58% higher without four-phonon scattering, the same with one isotope of each element, and the same by relaxation times. Tunnelling between modes gives 33% of it, or 0.52 W/(m K), which is left out of the shares of the heat above. Our own correction for the longest sound waves, which phono3py's mesh samples poorly, gives 9% of the conductivity. In grains of 100 nm, whose walls scatter every phonon, it is 1.43 W/(m K), or 90% as much. That includes 0.52 W/(m K) of tunnelling, which was calculated again with the walls' scattering added to the modes' widths. Of the heat in those grains, tunnelling aside, half is carried below 48 cm⁻¹ and nine tenths below 228, and the lowest three branches carry 54%. Tunnelling isn't calculated again for the mean values without four-phonon scattering and with one isotope of each element, but is held at 0.52 W/(m K).", "By the fitted force constants, the lowest optical mode at Γ is 76 cm⁻¹, with 100% of its kinetic energy on F; and the lowest mode of the waves that double the cell, at X, is 40 cm⁻¹, with 54% of its kinetic energy on Ir and 46% on F. A mode can be low because its atoms are heavy, so these shares needn't show which atom is held most loosely.", "At 600 K its phonons are strongly damped. Heat then also shifts their frequencies, which is left out, and can change the value by a third or more.", "A separate calculation of its harmonic spectrum, by frozen waves, found no imaginary mode at its own wavevectors.", "The remaining notes are on the crystal's structure and ground state.", "The crystal lies 26 meV per atom above another structure of this formula, a measured one (COD 2310601) in space group R-3c."]}, "run_times": {"this_property": ["Drawing of randomly displaced supercells: 1 s on 4 vCPUs (Intel Xeon).", "r²SCAN single point, 44 runs: from 5 s (48 atoms, 9 k-points) to 39 s (48 atoms, 12 k-points) on 16 vCPUs, summing to 12 min.", "r²SCAN DFPT permittivity and Born charges with their ground state (16 atoms, 4×4×4 k-mesh, further k-points of its own for the field's response): 18 s on 16 vCPUs (Intel Xeon).", "phono3py and FourPhonon, phonon Boltzmann transport with three-phonon scattering and randomly sampled four-phonon processes, after a fit of force constants to given forces (16 atoms, 343 three-phonon q-points): 59 s on 16 vCPUs (AMD EPYC).", "Together these used 3.5 vCPU-hours."]}}